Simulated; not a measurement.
{"formula": "BaBe2Si2O7", "space_group": "Pmn2_1", "property": "electronic permittivity and Born charges", "method": {"name": "HSE06 perturbation theory, with the ions held, on the structure from r²SCAN", "program": "dft", "known_error": "In our tests of HSE06 on 19 crystals without moments, the electronic permittivity was typically 2% from the measured one, and at worst 35% too low."}, "notes": ["The indices and the reflectance, at normal incidence, hold well below the gap and above the vibrations, and the polarisability is by Clausius and Mossotti's relation. A single permittivity is a mean over directions, and the single index and the reflectance follow from the mean electronic permittivity. The principal indices are listed lowest first, and the birefringence is their spread.", "Tensors have x along a and y in the plane of a and b, and a Born tensor is that of the atom at its site's listed position, with a row for each direction of the field. An element's sites are numbered in the structure's order.", "The structure's stability wasn't tested in HSE06.", "The remaining notes are on the crystal's structure and ground state.", "The gap in r²SCAN is typically 20 to 30% too narrow, by our tests."], "values": {"electronic_permittivity": 2.84, "refractive_index": 1.69, "principal_refractive_indices": [1.68, 1.687, 1.691], "birefringence": 0.011, "reflectance_below_the_gap": 0.065, "electronic_polarisability_Å3_per_formula_unit": 12.2, "electronic_permittivity_tensor": [[2.82, 0, 0], [0, 2.86, 0], [0, 0, 2.84]], "born_charges_e": [{"site": "Ba", "mean": 2.73, "tensor": [[2.65, 0, 0], [0, 2.81, 0.06], [0, 0.06, 2.72]]}, {"site": "Be", "mean": 1.91, "tensor": [[1.92, 0.01, -0.09], [-0.12, 1.88, -0.04], [0.11, 0.06, 1.92]]}, {"site": "Si", "mean": 3.12, "tensor": [[3.19, 0.03, 0.09], [0.05, 3.09, 0.06], [-0.03, 0.04, 3.08]]}, {"site": "O1", "mean": -1.84, "tensor": [[-2.63, 0, 0], [0, -1.45, 0.19], [0, 0.17, -1.44]]}, {"site": "O2", "mean": -1.81, "tensor": [[-1.73, -0.1, -0.22], [-0.07, -1.59, -0.23], [-0.23, -0.26, -2.11]]}, {"site": "O3", "mean": -1.84, "tensor": [[-1.75, 0.27, -0.14], [0.31, -2.2, -0.18], [-0.09, -0.13, -1.56]]}, {"site": "O4", "mean": -1.82, "tensor": [[-1.65, -0.42, 0.3], [-0.34, -1.86, -0.02], [0.29, 0.04, -1.96]]}]}, "measured": ["Measured on BaBe2Si2O7 (barylite, orthorhombic): refractive index 1.7 (at 589 nm, single value).", "Measured on BaBe2Si2O7 (barylite): size of the birefringence 0.013 (single crystal)."], "structure": {"cell": {"a": 11.648, "b": 4.918, "c": 4.675}, "sites": [["Ba", "2a", 0, 0.2027, 0], ["Be", "4b", 0.2491, 0.8308, 0.007], ["Si", "4b", 0.1285, 0.675, 0.5209], ["O", "2a", 0, 0.7751, 0.4093], ["O", "4b", 0.133, 0.7302, 0.8603], ["O", "4b", 0.1394, 0.3553, 0.4522], ["O", "4b", 0.2231, 0.8663, 0.3579]], "relaxed_in": "r²SCAN", "starting_structure": "a measured one from the Crystallography Open Database"}, "ground_state": {"method": "r²SCAN", "program": "dft", "energy_above_hull_meV_per_atom": 0, "magnetic_order": "none"}, "run_times": {"this_property": ["HSE06 single point (24 atoms, 12 k-points): 12 s on 16 vCPUs (AMD EPYC).", "HSE06 DFPT permittivity and Born charges with their ground state (24 atoms, 12 k-points, further k-points of its own for the field's response): 64 s on 16 vCPUs (AMD EPYC).", "Together these used 20 vCPU-minutes."]}}